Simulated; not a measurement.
{"formula": "Sr2ZnMnO2S2", "space_group": "P3m1", "property": "refractive index and optical absorption", "method": {"name": "r²SCAN by independent particles, moved to HSE06's gap, without excitons, local fields, phonons or spin–orbit coupling", "program": "dft", "known_error": "We have no test on magnets, and in our tests on 54 other crystals with direct gaps over 1.2 eV, it missed the refractive index measured below the gap by 3% on average."}, "notes": ["In a magnet one shift for all transitions is crude, and those within an ion's own shell, which colour many such crystals, are missing. Its magnetic order, with its orbitals, has less symmetry than the given structure, and so adds to any difference between polarisations. Domains, or warmth, would average that part out.", "The onsets share the error of HSE06's gap. In our tests on 44 magnetic insulators of 3d metals, HSE06 missed the measured gap, mostly an edge of absorption, by 0.7 eV on average, and was usually too wide.", "The remaining notes are on the crystal's structure and ground state.", "r²SCAN can choose the wrong magnetic order, or give one to a crystal that really has none."], "caution": "Some of these results are doubtful; see the notes after them.", "values": {"refractive_index_at_long_wavelengths": 2.06, "electronic_permittivity": 4.25, "refractive_index_at_589_nm": 2.13, "refractive_index_at_589_nm_by_polarisation": {"across c": 2.18, "along c": 2.03}, "birefringence_at_long_wavelengths": 0.132, "birefringence_at_589_nm": 0.164, "abbe_number": 20, "onset_of_direct_absorption_at_1_per_μm_eV": 3.65, "onset_above_band_gap_eV": 0.39, "onset_of_direct_absorption_at_10_per_μm_eV": 3.96, "direct_absorption_at_589_nm_per_μm": 0, "efficiency_of_an_ideal_solar_cell_0.5_μm_thick_by_direct_absorption_percent": 1.0}, "structure": {"cell": {"a": 3.937, "c": 11.608}, "sites": [["Sr", "1a", 0, 0, 0], ["Sr", "1b", "1/3", "2/3", 0.4961], ["Zn", "1c", "2/3", "1/3", 0.2298], ["Mn", "1c", "2/3", "1/3", 0.7303], ["O", "1c", "2/3", "1/3", 0.0679], ["O", "1c", "2/3", "1/3", 0.5646], ["S", "1a", 0, 0, 0.3029], ["S", "1b", "1/3", "2/3", 0.8066]], "relaxed_in": "r²SCAN", "starting_structure": "a calculated one from the Open Quantum Materials Database"}, "ground_state": {"method": "r²SCAN", "program": "dft", "energy_above_hull_meV_per_atom": 23, "magnetic_order": "antiferromagnetic"}, "notes_on_the_results": {"notes": ["Every transition is moved up by 1.04 eV, which makes the least direct gap 3.30 eV, as in HSE06. The band gap in HSE06 is 3.26 eV, and without phonons nothing is absorbed between the two.", "The transition across r²SCAN's least direct gap is weak: its Kane energy 2|p|²/m is 0.24 eV, as a mean over polarisations (0.01 across c and 0.69 along c). The first transition at that point whose mean Kane energy is 1 eV or more lies 1.11 eV higher.", "Direct absorption that is under 1 per μm, but can still matter in a thick piece, begins at the least direct gap of 3.30 eV.", "Some polarisation reaches 1 per μm at 3.64 eV, and at 3.78 eV all of them do, a spread of 0.14 eV. By axis, it is first reached at 3.65 eV across c and 3.72 eV along c.", "Up to 10 eV, the mean ε₂, smoothed by 0.1 eV, has peaks of 4.2 at 6.1 eV, 5.8 at 7.2 eV and 6.2 at 8.0 eV.", "The order of its spins splits polarisations that the given structure makes alike, so the spread of the onsets is unsure, and the birefringence may owe something to that order.", "The remaining notes are on the crystal's structure and ground state.", "A non-collinear magnetic order, of which none was calculated, is likely to be lower.", "In its magnetic order, a distortion shifts atoms by up to 0.02 Å, which is averaged out in the structure that is given.", "Without a U, the gap in r²SCAN of a compound with moments on an open d shell can be several times too narrow."]}, "run_times": {"this_property": ["HSE06 single point with band energies (32 atoms, 15 k-points, bands at 5 k-points, spin-polarised): 78 s on 32 vCPUs (AMD EPYC).", "r²SCAN single point with independent-particle optics (32 atoms, 144 k-points, 323 bands, k·p interpolation between the k-points, spin-polarised): 9.3 min on 16 vCPUs (AMD EPYC).", "r²SCAN single point with independent-particle optics (32 atoms, 144 k-points, 1 k-point for the optics, 111 empty bands, spin-polarised): 1.7 min on 16 vCPUs (AMD EPYC).", "Together these used 3.6 vCPU-hours."]}}